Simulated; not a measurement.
{"formula": "Al2O3", "space_group": "R-3c", "property": "a dopant's or impurity's charge states, levels and formation energy", "of": {"defect": "interstitial Ar"}, "series": ["Guests between the atoms in Al2O3 (R-3c)", "Ar between the atoms in different crystals"], "results": {"r²SCAN": {"method": {"name": "r²SCAN supercell at one k-point, searched from several starting structures in PBEsol, with more supplied afterwards, corrected for its size, and set against HSE06's band edges, with the energies of the states that are stable or nearly so from a larger supercell of 190 atoms", "program": "VASP 6.6.1 for the supercells and the alignment of the band edges, and our DFT code for the host's permittivities, gap in HSE06 and competing phases, with our own scripts for the search, the relaxations and the size correction", "known_error": "As it's run here, against 10 measured levels of interstitials (all in Si or Ge), this method was 0.08 eV off on average, or 7% of the gap (18% at worst), where guessing mid-gap is 27% off. Any that it didn't find in the gap (2) count as at its edge. That passed our mark. The tests of the method as it's run here weren't blind: the calculation, and our rules for which values count, were refined after results on those cases had been seen, though nothing was fitted to them. Formation energies were checked only for 8 interstitial 3d metals in Si, and were 0.43 eV (16%) from measured ones on average, and mostly too low.", "formation_energies": "They are VASP's, all lowered by 0.06 eV, which is our DFT code's difference from it on single points at a charge of 0, each with its own elements. That is because VASP's PAW files here are lighter. At a charge of +4 the shifted energy still lies about 0.14 eV above our DFT code's."}, "values": {"host_band_gap_in_HSE06_eV": 8.11, "stable_charges": [4, 3, 2, 0, -2], "transition_levels": [{"charges": "+4/+3", "above_valence_band_eV": 0.03, "below_conduction_band_eV": 8.08}, {"charges": "+3/+2", "above_valence_band_eV": 1.56, "below_conduction_band_eV": 6.55}, {"charges": "+2/0", "above_valence_band_eV": 2.72, "below_conduction_band_eV": 5.39}, {"charges": "0/-2", "above_valence_band_eV": 7.96, "below_conduction_band_eV": 0.15}], "formation_energy_with_fermi_level_at_valence_band_top_eV": {"+4": 5.67, "+3": 5.7, "+2": 7.26, "+1": 10.22, "0": 12.7, "-1": 20.92, "-2": 28.61}, "formation_energy_with_fermi_level_in_mid_gap_eV": 12.7, "growth_for_these_energies": {"favours_the_defect": "most", "chemical_potentials_from_elements_at_0_K_eV": {"Ar": 0.0}, "in_equilibrium_with": ["elemental Ar"]}, "unpaired_electrons": {"+4": 0, "+3": 1, "+2": 0, "0": 0, "-2": 0}, "capture_of_a_carrier": {"charge_before": 2, "captures": "electron", "zero_phonon_line_eV": 5.14, "relaxation_energy_eV": null, "mean_phonon_energy_meV": null, "huang_rhys_factor": null, "classical_barrier_to_nonradiative_capture_eV": null, "emission_peak_if_radiative_eV": null, "emission_width_at_300_K_eV": null}, "further_charges_may_be_stable": true}, "bader_charges": {"method": "Bader's partition of r²SCAN's density in our DFT code, on VASP's structures and spins, in units of e. They are usually much smaller than formal charges.", "doubt": "For this defect, or for many in silicon, our DFT code warned of the partition, or left some electrons in basins without a nucleus. So all these charges may be far off.", "by_the_cell's_charge": {"+4": {"guest": -0.09, "nearest_neighbours": [{"element": "Al", "count": 3, "mean_charge": 2.59, "in_the_perfect_crystal": 2.6}, {"element": "O", "count": 3, "mean_charge": -0.91, "in_the_perfect_crystal": -1.73}]}, "+3": {"guest": -0.1, "nearest_neighbours": [{"element": "Al", "count": 3, "mean_charge": 2.59, "in_the_perfect_crystal": 2.6}, {"element": "O", "count": 5, "mean_charge": -1.45, "in_the_perfect_crystal": -1.73}]}, "+2": {"guest": -0.12, "nearest_neighbours": [{"element": "Al", "count": 3, "mean_charge": 2.59, "in_the_perfect_crystal": 2.6}, {"element": "O", "count": 5, "mean_charge": -1.54, "in_the_perfect_crystal": -1.73}]}, "0": {"guest": -0.2, "nearest_neighbours": [{"element": "Al", "count": 4, "mean_charge": 2.59, "in_the_perfect_crystal": 2.6}, {"element": "O", "count": 6, "mean_charge": -1.69, "in_the_perfect_crystal": -1.73}]}, "−2": {"guest": -0.24, "nearest_neighbours": [{"element": "Al", "count": 1, "mean_charge": 2.58, "in_the_perfect_crystal": 2.6}, {"element": "O", "count": 5, "mean_charge": -1.72, "in_the_perfect_crystal": -1.73}]}}}, "second_code": {"method": "Our DFT code repeated the stable states in r²SCAN as single points on VASP's structures and spins, with its own PAW files and its own energies of the elements. It then searched each for a lower electronic state, with the spin free and the atoms held. The structures, the band edges, any change in a larger supercell and any hydrogen-like estimate are taken from the first calculation, so those aren't checked.", "levels_above_valence_band": {"(+4/+3)": {"VASP_eV": 0.03, "dft_eV": 0.06, "difference_as_percent_of_the_gap": 0.3}, "(+3/+2)": {"VASP_eV": 1.56, "dft_eV": 1.59, "difference_as_percent_of_the_gap": 0.4}, "(+2/0)": {"VASP_eV": 2.72, "dft_eV": 2.76, "difference_as_percent_of_the_gap": 0.5}, "(0/−2)": {"VASP_eV": 7.96, "dft_eV": 7.93, "difference_as_percent_of_the_gap": -0.4}}, "formation_energy_from_the_elements_in_mid_gap": {"VASP_eV": 12.75, "dft_eV": 12.7, "difference_as_percent": -0.4}, "search_by_charge": {"+4": "It found no state more than 0.05 eV lower.", "+3": "It found no state more than 0.05 eV lower.", "+2": "It found no state more than 0.05 eV lower.", "0": "It found no state more than 0.05 eV lower.", "−2": "It found no state more than 0.05 eV lower."}}, "g0w0": {"method": "Our DFT code ran G₀W₀ from r²SCAN, without spin–orbit coupling, on the host's own cell, with a k-mesh of 3×3×3, and on the defect's closed shells, with the supercell's 80 sites and one k-point. A closed shell's quasiparticle gives the level with the atoms held, and our own code corrects that for the cell's size, taking its charge as a point. VASP's energy of the relaxation that follows is added where an electron leaves, and subtracted where one arrives. A level that takes several electrons at once is the mean of its steps. These levels weren't converged in the cell's size or checked against measurements, and a d or f level can depend strongly on the functional from which G₀W₀ starts.", "host's_gap_eV": 9.68, "levels": {"(+4/+3)": {"r²SCAN's_level_as_percent_of_HSE06's_gap": 0, "G₀W₀'s_level_above_its_valence_band_eV": 0.72, "as_percent_of_its_gap": 7, "steps": [{"from_charge": 4, "to_charge": 3, "G₀W₀'s_level_with_the_atoms_held_eV": 5.1, "r²SCAN's_relaxation_energy_eV": 4.6, "change_in_a_larger_supercell_eV": 0.22}]}, "(+3/+2)": {"r²SCAN's_level_as_percent_of_HSE06's_gap": 19, "G₀W₀'s_level_above_its_valence_band_eV": 1.73, "as_percent_of_its_gap": 18, "steps": [{"from_charge": 2, "to_charge": 3, "G₀W₀'s_level_with_the_atoms_held_eV": 0.54, "r²SCAN's_relaxation_energy_eV": 1.17, "change_in_a_larger_supercell_eV": 0.02}]}, "(+2/0)": {"r²SCAN's_level_as_percent_of_HSE06's_gap": 34, "G₀W₀'s_level_above_its_valence_band_eV": 3.35, "as_percent_of_its_gap": 35, "steps": [{"from_charge": 2, "to_charge": 1, "G₀W₀'s_level_with_the_atoms_held_eV": 9.38, "r²SCAN's_relaxation_energy_eV": 5.18, "change_in_a_larger_supercell_eV": -0.14, "doubt": "With the atoms held in the first supercell, the carrier may be mixed with its band, so this relaxation energy isn't settled, and the level is less sure."}, {"from_charge": 0, "to_charge": 1, "G₀W₀'s_level_with_the_atoms_held_eV": 1.14, "r²SCAN's_relaxation_energy_eV": 1.49}]}}}}, "HSE06": {"method": {"name": "HSE06 supercell at one k-point, with the atoms relaxed from where r²SCAN left them after a search in PBEsol, and from the structures that were supplied afterwards, and corrected for its size, with r²SCAN's changes of energy in a larger supercell of 190 atoms", "program": "Our DFT code, after the semilocal runs in VASP 6.6.1, with our own scripts for the search, the relaxations and the size correction", "known_error": "As it's run here, against 9 measured levels of interstitials (all in Si or Ge), this method was 0.13 eV off on average, or 12% of the gap (28% at worst), where guessing mid-gap is 26% off. Any that it didn't find in the gap (2) count as at its edge. That missed our pass mark, since it lacked over a fifth of the levels. It gave no value for 1 more. The tests of the method as it's run here weren't blind: the calculation, and our rules for which values count, were refined after results on those cases had been seen, though nothing was fitted to them."}, "values": {"host_band_gap_eV": 8.12, "stable_charges": [4, 3, 2, 0, -2], "transition_levels": [{"charges": "+4/+3", "above_valence_band_eV": 0.19, "below_conduction_band_eV": 7.93}, {"charges": "+3/+2", "above_valence_band_eV": 1.42, "below_conduction_band_eV": 6.7}, {"charges": "+2/0", "above_valence_band_eV": 2.73, "below_conduction_band_eV": 5.39}, {"charges": "0/-2", "above_valence_band_eV": 7.75, "below_conduction_band_eV": 0.37}], "further_charges_may_be_stable": true}}, "DD-RSH-CAM": {"method": {"name": "DD-RSH-CAM supercell at one k-point, with the atoms relaxed from where r²SCAN left them after a search in PBEsol, and from the structures that were supplied afterwards, and corrected for its size, with r²SCAN's changes of energy in a larger supercell of 190 atoms", "program": "Our DFT code, after the semilocal runs in VASP 6.6.1, with our own scripts for the search, the relaxations and the size correction", "known_error": "As it's run here, against 9 measured levels of interstitials (all in Si or Ge), this method was 0.23 eV off on average, or 20% of the gap (54% at worst), and mostly too high, where guessing mid-gap is 26% off. Any that it didn't find in the gap (2) count as at its edge. That missed our pass mark, since it lacked over a fifth of the levels. It gave no value for 1 more. The tests of the method as it's run here weren't blind: the calculation, and our rules for which values count, were refined after results on those cases had been seen, though nothing was fitted to them."}, "values": {"host_band_gap_eV": 9.99, "stable_charges": [4, 3, 2, 0, -2], "transition_levels": [{"charges": "+4/+3", "above_valence_band_eV": 1.4, "below_conduction_band_eV": 8.59}, {"charges": "+3/+2", "above_valence_band_eV": 2.73, "below_conduction_band_eV": 7.26}, {"charges": "+2/0", "above_valence_band_eV": 4.17, "below_conduction_band_eV": 5.82}, {"charges": "0/-2", "above_valence_band_eV": 9.03, "below_conduction_band_eV": 0.96}], "further_charges_may_be_stable": true}}}, "formation_energy_from_the_elements_in_mid_gap": {"about": "The guest comes from its element at 0 K, and any atom that it replaces returns to its own, so no compound limits their chemical potentials. The Fermi level is in the middle of HSE06's gap, and each method has its own lowest charge there. The elements have r²SCAN's structures and magnetic orders in each method, but for weak moments and moves worth under 0.05 eV, and any change that r²SCAN found in a larger supercell is added in each. Unless it's noted otherwise, the r²SCAN and rev-vdW-DF2 values are VASP's, shifted by our DFT code's difference from it on single points in r²SCAN. The HSE06 value comes from the same code and supercells as its levels, with no dispersion forces. The rev-vdW-DF2 value comes from single points in VASP on r²SCAN's structures and spins, at each charge within 0.5 eV of the lowest in r²SCAN. HSE06's and rev-vdW-DF2's formation energies haven't been checked against measurements.", "r²SCAN": {"program": "VASP, shifted towards our DFT code", "charge": 0, "energy_eV": 12.7}, "HSE06": {"program": "our DFT code", "charge": 0, "energy_eV": 12.66, "by_charge_with_fermi_level_at_valence_band_top_eV": {"+4": 5.6, "+3": 5.79, "+2": 7.21, "0": 12.66, "−2": 28.16}}, "rev-vdW-DF2": {"program": "VASP, shifted towards our DFT code", "charge": 0, "energy_eV": 12.19}, "agreement": {"on_the_sign": "they agree", "spread_eV": 0.51, "spread_as_percent_of_the_mean_size": 4}}, "explaining_quantities": {"about": "These are for the first supercell, and the charges that came out stable, except those whose energy is only an estimate. Each functional relaxes from the last one's structure, and stops once it's predicted to gain under 8 meV more (16 in r²SCAN, after its first step), so distances may be a few hundredths of an Å off its own minimum, or still the last one's. One k-point can split bonds that should be equal, by as much as 6% for a soft centre in a narrow gap, and so a splitting of that size doesn't show a real distortion. A guest's move off its site may be false too. Orbitals are Kohn–Sham ones at the supercell's one k-point, which misses the band edges, and count from that functional's own valence-band top with no correction for the cell's charge, so they aren't transition levels. The nearest atoms needn't all be bonded.", "host_band_edges_on_r²SCAN's_structure_with_the_mean_potentials_aligned": {"r²SCAN": {"valence_band_top_eV": 0.0, "conduction_band_bottom_eV": 7.15}, "HSE06": {"valence_band_top_eV": -0.88, "conduction_band_bottom_eV": 7.23}}, "host_static_permittivity_in_r²SCAN_principal_values": [9.4, 9.4, 11.4], "r²SCAN": {"moments_and_shares": "within VASP's atomic spheres", "by_charge": {"+4": {"nearest_atoms_Å": {"Al": [2.19, 2.21, 2.51], "O": [2.37, 2.58, 2.66, 2.68, 2.69, 2.72, 2.73]}, "largest_move_of_a_host_atom_Å": 2.31, "the_cell's_moment_μB": 0, "highest_filled_orbital": {"eV": 0.01, "percent_on_the_guest": 0}, "lowest_empty_orbital": {"eV": 3.57, "percent_on_the_guest": 0}}, "+3": {"nearest_atoms_Å": {"Al": [2.21, 2.28, 2.38], "O": [2.57, 2.57, 2.58, 2.63, 2.67, 2.73, 2.76]}, "largest_move_of_a_host_atom_Å": 2.6, "the_cell's_moment_μB": 1, "moment_on_the_guest_μB": 0.0, "highest_filled_orbital": {"eV": 0.4, "percent_on_the_guest": 0}, "lowest_empty_orbital": {"eV": 1.71, "percent_on_the_guest": 0}}, "+2": {"nearest_atoms_Å": {"Al": [2.21, 2.26, 2.35], "O": [2.51, 2.57, 2.58, 2.65, 2.67, 2.73]}, "largest_move_of_a_host_atom_Å": 2.53, "the_cell's_moment_μB": 0, "highest_filled_orbital": {"eV": 1.41, "percent_on_the_guest": 1}, "lowest_empty_orbital": {"eV": 6.85, "percent_on_the_guest": 0}}, "0": {"nearest_atoms_Å": {"O": [2.16, 2.2, 2.21, 2.35, 2.37, 2.45], "Al": [2.18, 2.21, 2.51, 2.53]}, "largest_move_of_a_host_atom_Å": 0.59, "the_cell's_moment_μB": 0, "highest_filled_orbital": {"eV": 1.08, "percent_on_the_guest": 17}, "lowest_empty_orbital": {"eV": 8.0, "percent_on_the_guest": 1}}, "-2": {"nearest_atoms_Å": {"Al": [2.01], "O": [2.21, 2.29, 2.31, 2.44, 2.45, 2.49]}, "largest_move_of_a_host_atom_Å": 1.28, "the_cell's_moment_μB": 0, "highest_filled_orbital": {"percent_on_the_guest": 9}, "lowest_empty_orbital": {"eV": 8.16, "percent_on_the_guest": 1}}}}, "HSE06": {"moments_and_shares": "Hirshfeld's and Voronoi's, in our DFT code", "by_charge": {"+4": {"nearest_atoms_Å": {"Al": [2.19, 2.2, 2.54], "O": [2.34, 2.57, 2.65, 2.69, 2.7, 2.73, 2.73]}, "largest_move_of_a_host_atom_Å": 2.25, "the_cell's_moment_μB": 0, "highest_filled_orbital": {"eV": 0.13, "percent_on_the_guest": 1}, "lowest_empty_orbital": {"eV": 6.32, "percent_on_the_guest": 0}}, "+3": {"nearest_atoms_Å": {"Al": [2.22, 2.29, 2.38], "O": [2.57, 2.58, 2.59, 2.62, 2.65, 2.75, 2.76, 2.77]}, "largest_move_of_a_host_atom_Å": 2.61, "the_cell's_moment_μB": 1, "moment_on_the_guest_μB": 0.0, "highest_filled_orbital": {"eV": 0.44, "percent_on_the_guest": 1}, "lowest_empty_orbital": {"eV": 3.24, "percent_on_the_guest": 0}}, "+2": {"nearest_atoms_Å": {"Al": [2.23, 2.27, 2.36], "O": [2.5, 2.56, 2.58, 2.64, 2.67, 2.74]}, "largest_move_of_a_host_atom_Å": 2.53, "the_cell's_moment_μB": 0, "highest_filled_orbital": {"eV": 1.4, "percent_on_the_guest": 1}, "lowest_empty_orbital": {"eV": 8.94, "percent_on_the_guest": 1}}, "0": {"nearest_atoms_Å": {"O": [2.16, 2.19, 2.22, 2.34, 2.36, 2.44], "Al": [2.2, 2.22, 2.51, 2.53]}, "largest_move_of_a_host_atom_Å": 0.6, "the_cell's_moment_μB": 0, "highest_filled_orbital": {"eV": 1.02, "percent_on_the_guest": 14}, "lowest_empty_orbital": {"eV": 8.97, "percent_on_the_guest": 2}}, "-2": {"nearest_atoms_Å": {"Al": [2.03, 2.53], "O": [2.21, 2.28, 2.31, 2.44, 2.45, 2.48]}, "largest_move_of_a_host_atom_Å": 1.27, "the_cell's_moment_μB": 0, "highest_filled_orbital": {"eV": 5.57, "percent_on_the_guest": 9}, "lowest_empty_orbital": {"eV": 9.11, "percent_on_the_guest": 2}}}}, "DD-RSH-CAM": {"moments_and_shares": "Hirshfeld's and Voronoi's, in our DFT code", "by_charge": {"+4": {"nearest_atoms_Å": {"Al": [2.19, 2.21, 2.55], "O": [2.34, 2.57, 2.65, 2.7, 2.71, 2.74, 2.74, 2.74]}, "largest_move_of_a_host_atom_Å": 2.24, "the_cell's_moment_μB": 0, "highest_filled_orbital": {"eV": 0.08, "percent_on_the_guest": 1}, "lowest_empty_orbital": {"eV": 9.4, "percent_on_the_guest": 0}}, "+3": {"nearest_atoms_Å": {"Al": [2.23, 2.3, 2.39], "O": [2.57, 2.58, 2.6, 2.63, 2.65, 2.76, 2.77, 2.77]}, "largest_move_of_a_host_atom_Å": 2.61, "the_cell's_moment_μB": 1, "moment_on_the_guest_μB": 0.0, "highest_filled_orbital": {"eV": 0.39, "percent_on_the_guest": 1}, "lowest_empty_orbital": {"eV": 5.86, "percent_on_the_guest": 1}}, "+2": {"nearest_atoms_Å": {"Al": [2.23, 2.28, 2.36], "O": [2.52, 2.58, 2.61, 2.65, 2.66, 2.74, 2.78]}, "largest_move_of_a_host_atom_Å": 2.54, "the_cell's_moment_μB": 0, "highest_filled_orbital": {"eV": 1.34, "percent_on_the_guest": 1}, "lowest_empty_orbital": {"eV": 10.93, "percent_on_the_guest": 2}}, "0": {"nearest_atoms_Å": {"O": [2.17, 2.2, 2.22, 2.35, 2.36, 2.44], "Al": [2.2, 2.23, 2.53, 2.55]}, "largest_move_of_a_host_atom_Å": 0.59, "the_cell's_moment_μB": 0, "highest_filled_orbital": {"eV": 1.0, "percent_on_the_guest": 15}, "lowest_empty_orbital": {"eV": 10.95, "percent_on_the_guest": 1}}, "-2": {"nearest_atoms_Å": {"Al": [2.02], "O": [2.21, 2.28, 2.31, 2.45, 2.47, 2.49]}, "largest_move_of_a_host_atom_Å": 1.27, "the_cell's_moment_μB": 0, "highest_filled_orbital": {"eV": 6.04, "percent_on_the_guest": 8}, "lowest_empty_orbital": {"eV": 11.07, "percent_on_the_guest": 2}}}}}, "structure": {"host": {"relaxed_in": "r²SCAN", "relaxed_by": "our DFT code", "cell": {"a": 4.759, "c": 12.996}, "sites": [["Al", "12c", 0, 0, 0.1481], ["O", "18e", 0.3064, 0, 0.25]], "starting_structure": "a measured one from the Crystallography Open Database"}, "defect_in_r²SCAN": {"supercell_vectors_Å": [[-4.759, -8.244, 0.0], [-9.519, 0.0, 0.0], [-4.759, -2.748, -8.664]], "the_16_nearest_atoms_from_the_guest_by_charge_Å": {"+4": [["Al", -0.94, -1.7, -1.0], ["Al", 1.92, -0.09, 1.09], ["O", -1.1, 2.03, -0.53], ["Al", -0.78, 1.45, 1.9], ["O", -0.05, 2.56, 0.36], ["O", 0.62, -1.46, -2.15], ["O", -1.55, -0.21, -2.17], ["O", 0.85, 1.4, -2.14], ["O", 0.92, 1.17, 2.28], ["O", -2.24, 1.54, 0.28], ["O", 0.9, -1.31, 2.24], ["O", -1.67, -0.05, 2.2], ["O", 2.34, -1.52, 0.08], ["O", 0.11, -2.8, 0.0], ["O", 2.52, 1.3, 0.08], ["O", -2.43, -1.55, 0.02]], "+3": [["Al", -0.88, -1.82, -0.9], ["Al", 1.95, -0.19, 1.17], ["Al", -0.67, 1.42, 1.78], ["O", 0.07, 2.54, 0.41], ["O", -2.47, 0.68, -0.23], ["O", 0.9, 1.28, -2.05], ["O", -1.49, -0.38, -2.13], ["O", 0.68, -1.57, -2.05], ["O", -2.04, 1.76, 0.46], ["O", 0.98, 1.05, 2.35], ["O", -1.61, -0.11, 2.25], ["O", 2.58, 1.19, 0.17], ["O", 2.37, -1.61, 0.16], ["O", 0.94, -1.42, 2.32], ["O", 0.16, -2.92, 0.1], ["O", -2.38, -1.76, 0.12]], "+2": [["Al", -0.89, -1.82, -0.9], ["Al", 1.92, -0.18, 1.17], ["Al", -0.72, 1.46, 1.7], ["O", -2.38, 0.72, -0.3], ["O", 0.89, 1.28, -2.04], ["O", 0.08, 2.55, 0.39], ["O", -1.49, -0.4, -2.15], ["O", 0.68, -1.57, -2.05], ["O", 0.94, 1.05, 2.34], ["O", -1.62, -0.1, 2.26], ["O", 2.56, 1.2, 0.17], ["O", 2.36, -1.61, 0.16], ["O", 0.93, -1.42, 2.32], ["O", 0.16, -2.91, 0.1], ["O", -2.23, 1.78, 0.7], ["O", -2.38, -1.75, 0.12]], "0": [["O", -0.8, 1.22, -1.59], ["Al", 0.26, -0.44, 2.12], ["O", 1.31, 1.22, 1.27], ["O", -1.59, -0.52, 1.45], ["Al", 0.23, -0.39, -2.17], ["O", -0.67, -1.88, -1.24], ["O", 1.99, -0.47, -1.19], ["O", 1.04, -1.91, 1.14], ["Al", -2.21, 1.11, -0.42], ["Al", 0.33, 2.49, 0.29], ["O", -1.36, 2.18, 0.99], ["Al", -2.19, -1.78, 0.28], ["Al", 2.68, 1.01, -0.23], ["O", 1.65, 2.32, -1.08], ["O", -2.83, -0.5, -1.07], ["Al", 0.24, -3.15, -0.29]], "-2": [["Al", -0.35, -0.45, -1.93], ["O", 2.07, -0.38, -0.68], ["O", 0.92, 1.17, 1.74], ["O", -1.09, -1.87, -0.81], ["O", -1.72, -0.28, 1.71], ["O", -1.43, 1.0, -1.72], ["O", 0.72, -1.78, 1.58], ["Al", -0.04, -0.28, 2.51], ["Al", -2.28, 1.22, -0.14], ["Al", -0.26, 2.47, 0.84], ["Al", 2.42, 1.13, 0.24], ["O", 1.36, 2.38, -0.62], ["Al", 2.41, -1.63, 0.67], ["Al", -2.46, -1.64, 0.71], ["O", 0.65, 0.91, -2.83], ["Al", -0.08, -3.05, 0.19]]}}}, "notes": {"on all the methods": ["Where this defect is positive or negative, the Ar atom itself probably stays neutral, and the carriers lie mostly on the host's atoms, so those levels aren't Ar's own. It wasn't tested whether the same distortion would hold them without the Ar, and no barrier to it was calculated.", "Charges from +4 to −2 were calculated, in a supercell of 80 atoms whose images lie 9.5 Å apart. There, at one mean-value k-point, away from Γ, VASP relaxed 106 defect structures with PBEsol, and then, with r²SCAN, the best at each charge that the defect held. A relaxation stops, often at its first step in the second functional, once it is predicted to gain under 4 meV more in the first or 8 meV in the second (16 after its first step), and that gain is counted. One that runs out of steps may have up to 50 meV left. The size correction (after Kumagai and Oba) uses a static permittivity of 9.4 to 11.4 by axis. Of the structures in PBEsol, 72 began from random places, at charges of +4, +3, +1, 0, −1 and −2, and one of these came to no usable end. Where PBEsol left other forms near the best there, the lowest few were relaxed in r²SCAN too. Last, six in PBEsol began from the best structure of a nearby charge. That stage, with its finds carried to nearby charges, lowered the first supercell's own state by 0.07 eV at +4 and 1.71 eV at +2. After all that, two more structures were supplied, since other runs of ours suggested a lower state or a further stable charge. At +3 and +2 there were two that we had reached by relaxations, at this charge or others, from a starting structure with the guest in a host atom's place and that atom beside it. Each was relaxed in r²SCAN in the first supercell and, if it was sound there, in the larger one, which decides. That lowered r²SCAN's own state by 0.27 eV at +3 and 0.34 eV at +2. Each form that we had reached so was also tried in PBEsol at any nearby charge where it seemed promising, and only the best were supplied.", "The search didn't go past a charge of +4, at which two O are bonded to each other. Such a state can often take a further hole, so a higher charge may be stable.", "But for what was supplied, only its likeliest places and some random ones were calculated, so a lower one may have been missed.", "A guest that takes a host atom's site, and leaves that atom between the others, can count as this defect too, but the search often misses such forms. The values aren't compared with those of the two as separate defects, which may cost less.", "At a charge of +4, +3 and +2 it has in effect taken one O's site in the first supercell, so the atom without a site is the host's.", "Only the nearest neighbours are listed, so longer bonds may be left out.", "Every value leaves out spin–orbit coupling, which in r²SCAN hardly changes the host's gap.", "The host was relaxed with its symmetry kept. On a coarser k-mesh that both codes took, VASP's gap with the supercell's PAW files differs from our DFT code's in HSE06 by −0.025 eV (−0.3%), and in DD-RSH-CAM by −0.117 eV (−1.2%). The conduction-band bottom is set by our DFT code's gap, so depths below it from VASP's cells would change by as much against VASP's own.", "DD-RSH-CAM's share of exact exchange comes from the electronic permittivity in r²SCAN, and wasn't made self-consistent. Fitted to the screening in the random-phase approximation on r²SCAN's bands, its inverse range is 1.56 Å⁻¹.", "The search can still miss a lower structure. In 91 settled defects of a random sample, twelve further random starting structures at each charge that they held lowered the least energy at some Fermi level by over 0.1 eV in 11, in r²SCAN's first supercell. The median of those falls was 0.4 eV (17% of the gap), and the largest 1.9 eV. Counting unstable charges too, 27 of 424 states fell by over 0.1 eV. This record's values include no such further random structures.", "At a charge of +4, the stage with random starts replaced the search's earlier state, for a gain of under 0.5 eV. That earlier state didn't go on to any larger supercell or hybrid, where it could be the lower. ", "To scale any error here, 0.1 eV is 1.2% of this crystal's gap in HSE06. The tests and other runs of ours that the methods' notes cite mostly used earlier builds of the programs."], "on r²SCAN": ["Aligned by the mean electrostatic potential, HSE06's valence-band top lies 0.88 eV below r²SCAN's, and its conduction-band bottom 0.07 eV above r²SCAN's, whose gap is 7.15 eV with the supercell's settings. Unless it is said below, a deep level stays put while those edges move, so its depth changes by that edge's shift.", "With r²SCAN, VASP also relaxed the states that are stable or nearly so in a larger supercell, of 190 atoms whose images lie 12.7 Å apart, and corrected them likewise. That changed their energies by −0.22 eV at +4, 0.00 eV at +3, +0.02 eV at +2, −0.12 eV at +1, −0.12 eV at 0, −0.19 eV at −1 and −0.30 eV at −2. The results include those changes, while the structures and the relaxation that follows a capture are the first cell's. Any other charge takes the change of the nearest one that was repeated. Counting from the valence-band top, the first cell alone gave (+3/+2) at 1.54 eV; (+2/0) at 2.79 eV; (0/−2) at 8.05 eV. A still larger cell might move (+4/+3) and the formation energy by up to as much again, either way.", "The level (+2/0) takes more than one electron at once (negative U), and there the charge +1 lies 0.24 eV higher. The level (0/−2) takes more than one electron at once (negative U), and there the charge −1 lies 0.26 eV higher.", "At a charge of 0, it has 6 O at 2.16 to 2.45 Å and 4 Al at 2.18 to 2.53 Å. At a charge of +2, it has 3 Al at 2.21 to 2.35 Å and 5 O at 2.51 to 2.67 Å, and one O atom has moved 2.5 Å away from it, and two O have formed a bond of 1.47 Å. At a charge of −2, it has 1 Al at 2.01 Å and 5 O at 2.21 to 2.45 Å, and one O atom has moved 1.3 Å away from it. At a charge of +3, with one unpaired electron and 88% of the atoms' spin on three O, it has 3 Al at 2.21 to 2.38 Å and 5 O at 2.57 to 2.67 Å, and one O atom has moved 2.6 Å away from it, and two O have formed a bond of 1.36 Å. At a charge of +4, it has 3 Al at 2.19 to 2.51 Å and 3 O at 2.37 to 2.66 Å, and one O atom has moved 2.3 Å away from it, and two O have formed a bond of 1.47 Å.", "At a charge of +2 the defect can capture an electron from the conduction-band bottom, which frees 5.14 eV. The atoms then rearrange, by 15.0 amu^½ Å in mass-weighted distance. An atom moves by 1.5 Å or more, even to the nearest copy of the final structure. Any error in HSE06's gap passes into these energies. So this capture's relaxation may include a step from one well to another, which one pair of parabolas doesn't describe, and no phonon energy, Huang–Rhys factor, barrier or width is given. This capture is at the level (+2/+1), 2.97 eV above the valence-band top and 5.14 eV below the conduction-band bottom. That isn't among the levels above, since the state at a charge of +1 misses being stable by 0.24 eV where it comes nearest. In that state, with one unpaired electron and 64% of the atoms' spin on one O, it has 5 O at 2.05 to 2.38 Å and 3 Al at 2.11 to 2.48 Å, and one O atom has moved 0.9 Å away from it. With the atoms held, the captured electron's level lies near its band as the supercell's own run has that, which needn't be at the edge from which these energies count. So it may be mixed with that band's states, which would weaken the forces, and the relaxation energy, the phonons' energy, the Huang–Rhys factor, the barrier and any emission aren't settled. In our tests of an earlier version of this method in GaN, emission peaks were 0.15 to 0.9 eV too low, or 4 to 26% of its gap.", "That near the valence-band top, and at so high a charge, (+4/+3) may not lie in the gap at all, given the error of the correction for the cell's size. That near the conduction-band bottom, and at so high a charge, (0/−2) may not lie in the gap at all, given the error of the correction for the cell's size.", "The size correction reaches 4.3 eV in the first supercell, so the energy at a charge of +4 and +3 is less sure. The level (+4/+3) lies inside r²SCAN's own valence band, and would leave the gap if it moved with that edge to HSE06's. By this method, the last hole at a charge of +4 is bound hardly more deeply, if at all, than one that traps itself in the perfect crystal, which gains 0.80 eV with its self-interaction avoided. So it may belong or pass to the host, and that charge may not be stable. HSE06 often makes so wide a gap too narrow, by a few tenths of an eV or, in the widest, by over 2 eV, so levels may lie further from one edge or both than is given, and one just inside the true gap may be missed. The edges' error also passes into the formation energies of charged states, and of those with a shallow or localised carrier.", "At a charge of +4, +3 or +2, some of the holes are in a bond between the host's own O atoms. In r²SCAN the lowest such bond that we found in the perfect crystal, calculated likewise, has its own level (+2/0) 0.10 eV below the valence-band top. To move two of the defect's holes into one far away would cost 1.79 eV at +4, 4.73 eV at +3 and 5.64 eV at +2. The perfect crystal wasn't tried with several such bonds, which may attract each other, so a level at which a second one forms may still be the host's.", "The chemical potentials rest on energies at 0 K in r²SCAN, by our DFT code, of the elements, the host and any competing phases, each relaxed within its symmetry and searched for lower magnetic states in small cells. Those phases were picked from lists of known and predicted crystals by earlier calculations and learned potentials' estimates, so one may have been missed. Unmeasured cells that seem to be only the host with a little of the guest weren't counted.", "Between the charges +4 and +3 this Ar's Bader charge changes by only 0.01 e, so the carriers that make that difference probably lie mostly on the host's atoms.", "Between the charges +3 and +2 this Ar's Bader charge changes by only 0.02 e, so the carriers that make that difference probably lie mostly on the host's atoms.", "Between the charges +2 and 0 this Ar's Bader charge changes by only 0.08 e, so the carriers that make that difference probably lie mostly on the host's atoms."], "on HSE06": ["Our DFT code then relaxed the perfect cell and nine of the defect's structures in HSE06, on the same lattice. The perfect cell's atoms hardly moved. The valence-band top and the gap of 8.12 eV are HSE06's by our DFT code for the crystal's own cell, whose atoms were relaxed likewise, but on a k-mesh and with its symmetry kept. That widened the gap by 0.01 eV.", "At each structure's end our DFT code searched for a lower electronic state, with the net spin free. The atoms were held in that search, so it can miss a state that is lower only once they have moved. For the states that count it found none more than 0.03 eV lower.", "Last, this hybrid relaxed the defect straight from each supplied structure. At +3 and +2 that gave the state that counts, whose gain on relaxing is from there.", "With r²SCAN, VASP also relaxed the states that are stable or nearly so in a larger supercell, of 190 atoms whose images lie 12.7 Å apart, and corrected them likewise. That changed their energies by −0.22 eV at +4, 0.00 eV at +3, +0.02 eV at +2, −0.12 eV at +1, −0.12 eV at 0, −0.19 eV at −1 and −0.30 eV at −2. HSE06 wasn't run in that cell, and its energies at those charges are given the same changes. A still larger cell might move a level by up to as much again, either way. Any other charge takes the change of the nearest one that was repeated.", "As the Fermi level rises through the gap, the defect's charge goes from +4 to +3, then +2, then 0, then −2. (+4/+3) lies 0.19 eV above the valence-band top and 7.93 eV below the conduction-band bottom. (+3/+2) lies 1.42 eV above the valence-band top and 6.70 eV below the conduction-band bottom. (+2/0) lies 2.73 eV above the valence-band top and 5.39 eV below the conduction-band bottom. It takes more than one electron at once (negative U), and there the charge +1 lies 0.44 eV higher. (0/−2) lies 7.75 eV above the valence-band top and 0.37 eV below the conduction-band bottom. It takes more than one electron at once (negative U), and there the charge −1 lies 0.36 eV higher.", "Counting from the valence-band top, the study from r²SCAN's energies, in HSE06's gap of 8.11 eV on r²SCAN's structure, has (+4/+3) at 0.03 eV; (+3/+2) at 1.56 eV; (+2/0) at 2.72 eV; (0/−2) at 7.96 eV.", "At a charge of 0, it has 6 O at 2.16 to 2.44 Å and 4 Al at 2.20 to 2.53 Å. At a charge of +2, it has 3 Al at 2.23 to 2.36 Å and 5 O at 2.50 to 2.67 Å, and one O atom has moved 2.5 Å away from it, and two O have formed a bond of 1.42 Å. At a charge of −2, it has 1 Al at 2.03 Å and 5 O at 2.21 to 2.45 Å, and one O atom has moved 1.3 Å away from it. At a charge of +3, with one unpaired electron and 79% of the atoms' spin on two O, it has 3 Al at 2.22 to 2.38 Å and 5 O at 2.57 to 2.65 Å, and one O atom has moved 2.6 Å away from it, and two O have formed a bond of 1.30 Å. At a charge of +4, it has 3 Al at 2.19 to 2.54 Å and 3 O at 2.34 to 2.65 Å, and one O atom has moved 2.3 Å away from it, and two O have formed a bond of 1.41 Å.", "The defect's own relaxation in HSE06 gained 0.13 eV at +4, 0.10 eV at +3, 0.03 eV at +2, 0.01 eV at +1, 0.01 eV at 0, 0.03 eV at −1 and 0.02 eV at −2.", "The following capture's numbers are only for information, and aren't settled, since one of its two states isn't counted as stable. At a charge of +2 the defect can capture an electron from the conduction-band bottom, which frees 4.95 eV. Its luminescence isn't settled, since with the atoms held the charge of +1 didn't stay on the defect, so these numbers are only for information. Of that relaxation, 0.23 eV is the correction for the cell's size, mostly for the ions' polarisation beyond it. The motion and its forces are only those within the cell. An atom moves by 1.5 Å or more, even to the nearest copy of the final structure. Any error in HSE06's gap passes into these energies. So this capture's relaxation may include a step from one well to another, which one pair of parabolas doesn't describe, and no phonon energy, Huang–Rhys factor, barrier or width is given. This capture is at the level (+2/+1), 3.17 eV above the valence-band top and 4.95 eV below the conduction-band bottom. That isn't among the levels above, since the state at a charge of +1 misses being stable by 0.44 eV where it comes nearest. In that state, with one unpaired electron and 65% of the atoms' spin on one O, it has 5 O at 2.05 to 2.38 Å and 3 Al at 2.12 to 2.48 Å, and one O atom has moved 0.9 Å away from it.", "That near the valence-band top, and at so high a charge, (+4/+3) may not lie in the gap at all, given the error of the correction for the cell's size.", "In the study in r²SCAN, the last hole at a charge of +4 is bound hardly more deeply, if at all, than one that traps itself in the perfect crystal, which gains 0.80 eV with its self-interaction avoided. So it may belong or pass to the host, and that charge may not be stable. HSE06 often makes so wide a gap too narrow, by a few tenths of an eV or, in the widest, by over 2 eV, so levels may lie further from one edge or both than is given, and one just inside the true gap may be missed.", "The search can miss holes that are trapped on separate anions, and the hybrid was given a further start for them only where its notes say so, on one choice of atoms. So a state with several holes may lie lower than any here, by some tenths of an eV or more, which would move or add levels on the valence band's side.", "At a charge of +4, +3 or +2, some of the holes are in a bond between the host's own O atoms. In HSE06 the lowest such bond that we found in the perfect crystal, calculated likewise, has its own level (+2/0) 0.06 eV below the valence-band top. To move two of the defect's holes into one far away would cost 1.72 eV at +4, 4.70 eV at +3 and 5.57 eV at +2. The perfect crystal wasn't tried with several such bonds, which may attract each other, so a level at which a second one forms may still be the host's."], "on DD-RSH-CAM": ["Our DFT code then relaxed the perfect cell and nine of the defect's structures in DD-RSH-CAM, on the same lattice. The perfect cell's atoms hardly moved. The valence-band top and the gap of 9.99 eV are DD-RSH-CAM's by our DFT code for the crystal's own cell, whose atoms were relaxed likewise, but on a k-mesh and with its symmetry kept. That widened the gap by 0.01 eV. DD-RSH-CAM's share of exact exchange falls from 100% at short range to 32% at long range, which is the inverse of the crystal's electronic permittivity, and is half way between at 0.3 Å.", "At each structure's end our DFT code searched for a lower electronic state, with the net spin free. The atoms were held in that search, so it can miss a state that is lower only once they have moved. For the states that count it found none more than 0.03 eV lower.", "Last, this hybrid relaxed the defect straight from each supplied structure. At +3 and +2 that gave the state that counts, whose gain on relaxing is from there.", "With r²SCAN, VASP also relaxed the states that are stable or nearly so in a larger supercell, of 190 atoms whose images lie 12.7 Å apart, and corrected them likewise. That changed their energies by −0.22 eV at +4, 0.00 eV at +3, +0.02 eV at +2, −0.12 eV at +1, −0.12 eV at 0, −0.19 eV at −1 and −0.30 eV at −2. DD-RSH-CAM wasn't run in that cell, and its energies at those charges are given the same changes. A still larger cell might move a level by up to as much again, either way. Any other charge takes the change of the nearest one that was repeated.", "As the Fermi level rises through the gap, the defect's charge goes from +4 to +3, then +2, then 0, then −2. (+4/+3) lies 1.40 eV above the valence-band top and 8.59 eV below the conduction-band bottom. (+3/+2) lies 2.73 eV above the valence-band top and 7.26 eV below the conduction-band bottom. (+2/0) lies 4.17 eV above the valence-band top and 5.82 eV below the conduction-band bottom. It takes more than one electron at once (negative U), and there the charge +1 lies 0.41 eV higher. (0/−2) lies 9.03 eV above the valence-band top and 0.96 eV below the conduction-band bottom. It takes more than one electron at once (negative U), and there the charge −1 lies 0.38 eV higher.", "Counting from the valence-band top, the study from r²SCAN's energies, in HSE06's gap of 8.1 eV, has (+4/+3) at 0.03 eV; (+3/+2) at 1.56 eV; (+2/0) at 2.72 eV; (0/−2) at 7.96 eV. That puts (+4/+3) 8.08 eV, (+3/+2) 6.55 eV, (+2/0) 5.39 eV and (0/−2) 0.15 eV below HSE06's conduction-band bottom.", "At a charge of 0, it has 6 O at 2.17 to 2.44 Å and 4 Al at 2.20 to 2.55 Å. At a charge of +2, it has 3 Al at 2.23 to 2.36 Å and 5 O at 2.52 to 2.66 Å, and one O atom has moved 2.5 Å away from it, and two O have formed a bond of 1.40 Å. At a charge of −2, it has 1 Al at 2.02 Å and 4 O at 2.21 to 2.45 Å, and one O atom has moved 1.3 Å away from it. At a charge of +3, with one unpaired electron and 87% of the atoms' spin on two O, it has 3 Al at 2.23 to 2.39 Å and 5 O at 2.57 to 2.65 Å, and one O atom has moved 2.6 Å away from it, and two O have formed a bond of 1.27 Å. At a charge of +4, it has 3 Al at 2.19 to 2.55 Å and 3 O at 2.34 to 2.65 Å, and one O atom has moved 2.2 Å away from it, and two O have formed a bond of 1.38 Å.", "The defect's own relaxation in DD-RSH-CAM gained 0.30 eV at +4, 0.29 eV at +3, 0.11 eV at +2, 0.04 eV at +1, 0.03 eV at 0, 0.09 eV at −1 and 0.08 eV at −2.", "The following capture's numbers are only for information, and aren't settled, since one of its two states isn't counted as stable. Its luminescence isn't settled, since with the atoms held the charge of +1 didn't stay on the defect, so these numbers are only for information. Of that relaxation, 0.24 eV is the correction for the cell's size, mostly for the ions' polarisation beyond it. The motion and its forces are only those within the cell. An atom moves by 1.5 Å or more, even to the nearest copy of the final structure. Any error in DD-RSH-CAM's gap passes into these energies. So this capture's relaxation may include a step from one well to another, which one pair of parabolas doesn't describe, and no phonon energy, Huang–Rhys factor, barrier or width is given. That isn't among the levels above, since the state at a charge of +1 misses being stable by 0.41 eV where it comes nearest. In that state, with one unpaired electron and 72% of the atoms' spin on one O, it has 5 O at 2.04 to 2.37 Å and 2 Al at 2.11 to 2.45 Å, and one O atom has moved 0.9 Å away from it.", "In the study in r²SCAN, the last hole at a charge of +4 is bound hardly more deeply, if at all, than one that traps itself in the perfect crystal, which gains 0.80 eV with its self-interaction avoided. So it may belong or pass to the host, and that charge may not be stable. In our tests on oxides of Zn, Cd or main-group metals, DD-RSH-CAM's gap was usually wider than the measured one, in nine of them by 0.7 eV on average. So this gap may be too wide, and levels may lie nearer one edge or both than is given.", "The search can miss holes that are trapped on separate anions, and the hybrid was given a further start for them only where its notes say so, on one choice of atoms. So a state with several holes may lie lower than any here, by some tenths of an eV or more, which would move or add levels on the valence band's side.", "At a charge of +4, +3 or +2, some of the holes are in a bond between the host's own O atoms. In DD-RSH-CAM the lowest such bond that we found in the perfect crystal, calculated likewise, has its own level (+2/0) 1.26 eV above the valence-band top. To move two of the defect's holes into one far away would cost 1.61 eV at +4, 4.78 eV at +3 and 5.82 eV at +2. The perfect crystal wasn't tried with several such bonds, which may attract each other, so a level at which a second one forms may still be the host's."]}, "run_times": ["HSE06 single point, with a search for lower states, in our DFT code (80 atoms): 145 s on 8 vCPUs (AMD EPYC).", "HSE06 relaxation, with a search for lower states, in our DFT code (80 atoms): 60 s on 8 vCPUs (AMD EPYC).", "HSE06 band edges of the host in our DFT code (10 atoms): 10 s on 16 vCPUs (AMD EPYC).", "HSE06 relaxation of the host's own cell in our DFT code (10 atoms): 27 s on 8 vCPUs (Intel Xeon).", "HSE06 band edges of the host in our DFT code (10 atoms): 23 s on 8 vCPUs (AMD EPYC).", "HSE06 relaxation, with a search for lower states, in our DFT code, 7 runs (81 atoms): 13 to 28 s each on one H200.", "DD-RSH-CAM single point, with a search for lower states, in our DFT code (80 atoms): 190 s on 8 vCPUs (AMD EPYC).", "DD-RSH-CAM relaxation, with a search for lower states, in our DFT code (80 atoms): 142 s on 8 vCPUs (AMD EPYC).", "DD-RSH-CAM band edges of the host in our DFT code (10 atoms): 16 s on 16 vCPUs (AMD EPYC).", "DD-RSH-CAM relaxation of the host's own cell in our DFT code (10 atoms): 128 s on 8 vCPUs (Intel Xeon).", "DD-RSH-CAM band edges of the host in our DFT code (10 atoms): 110 s on 8 vCPUs (Intel Xeon).", "DD-RSH-CAM relaxation, with a search for lower states, in our DFT code, 7 runs (81 atoms): 18 to 40 s each on one H200.", "HSE06 relaxation, with a search for lower states, in our DFT code, 3 runs (81 atoms): 13 to 20 s each on one H100.", "HSE06 single point, with a search for lower states, in our DFT code (81 atoms): 13 s on one H100.", "DD-RSH-CAM relaxation, with a search for lower states, in our DFT code, 3 runs (81 atoms): 21 to 31 s each on one H100.", "DD-RSH-CAM single point, with a search for lower states, in our DFT code (81 atoms): 18 s on one H100.", "HSE06 single point of a reference in our DFT code (1 atoms): 6 s on 8 vCPUs (AMD EPYC).", "r²SCAN single point, with a search for lower states, in our DFT code, 6 runs (80 to 81 atoms): 23 to 58 s each on 8 vCPUs (AMD EPYC, Intel Xeon).", "r²SCAN single point of a reference in our DFT code (1 atoms): 6 s on 8 vCPUs (Intel Xeon).", "G₀W₀ of the host in our DFT code (10 atoms): 29 s on 16 vCPUs (Intel Xeon).", "G₀W₀ of a doped supercell in our DFT code, 3 runs (81 atoms): 39 to 182 s each on 16 vCPUs (AMD EPYC, AMD EPYC 9755)."]}